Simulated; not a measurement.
{"step": "CHC(O)CCHCO* → CHCC(CH)O* + CO*", "face": "Ir(100)", "about": "Part of a network of reactions for the thermal atomic layer deposition of Ir on itself. The slab was cut from the crystal at rev-vdW-DF2's lattice (a = 3.859 Å), and is 7.7 Å thick, with its lowest 60% of atoms held. In rev-vdW-DF2 its surface energy is 22% above that of the lowest face that was tried, (111). In rev-vdW-DF2's tests of this slab with Cl, CO and an adatom, a finer k-mesh than the energies' moved an energy of adsorption by up to 0.009 eV (0.5%), a wider cell (where the site was the same) by 0.02 eV (0.9%), and more held layers by 0.06 eV (3.3%), where the percentages are of those energies' mean size. This face is as it was cut. A real clean Ir(100) takes on a denser, nearly hexagonal top layer, which many adsorbates undo, and which wasn't calculated.", "method": "Plane-wave PAW DFT in our DFT code. rev-vdW-DF2 made the structures and vibrations, from starts that learned potentials proposed, and r²SCAN+rVV10, optB88-vdW and RPBE are single points on those structures. optB88-vdW is close kin to rev-vdW-DF2, so their agreement shows little, and RPBE has no dispersion, so it binds large fragments too weakly. A star marks what is adsorbed. Each fragment is alone in its cell on a clean face, where a film that grows is crowded and rough. Energies are electronic, with no zero-point energy unless they say so. The slab is Ir80, with its lowest 48 atoms held, in a cell of 1.19 nm² by 25 Å, with a dipole correction. Its k-mesh is 2×2 shifted for structures and 3×3 shifted for energies, which are extrapolated from a Gaussian smearing of 0.2 eV. Each energy had a search for lower electronic states. rev-vdW-DF2's also tested for a magnet, and the other methods have spin only where it found one. Wavenumbers are with the slab held still, so by the reduced mass the stretch of a bond to one of its atoms is too low, by up to about half where that atom is much the lighter. Reactants and products are each at their lowest found, and apart, from runs that aren't among those timed here. Atoms count as bonded within 1.22 times the sum of their covalent radii plus 0.1 Å, and hollows of different stacking aren't told apart.", "search": "The learned potential PET-MAD began 18 scans and 40 guesses with the bonds half made, and refined the lowest, which it also tried at 24 other places. Another learned potential climbed from 32 copies of the lowest tops. DFT tried 2 of the lowest paths, and a lower one may exist. Moves between sites and conformers are taken to be faster than the step. One calculator jumped between all these structures, which is the likely cause of any warning on its trajectory's energy.", "known_errors": ["Against 15 barriers of small molecules on Ru, Rh, Ir and NiAl, derived from measurements (three are those of functionals that match molecular beams, one of them RPBE), the mean absolute error was 0.41 eV (46% of the mean size) in rev-vdW-DF2, 0.50 (55%) in r²SCAN+rVV10, 0.35 (39%) in optB88-vdW and 0.16 (18%) in RPBE. On average rev-vdW-DF2 put the 7 from the gas 0.56 eV (77%) too low, the 5 splittings on the surface 0.29 eV (31%) too low and the 3 recombinations 0.28 eV (22%) too high. In rev-vdW-DF2, 29 differences between them of over 0.2 eV (0.87 on average) were 58% off, and 86% had the right sign. So rev-vdW-DF2 missed our pass mark (0.2 eV and 25%, with differences under 50% off and 85% right in sign). RPBE met it. Trends between faces are barely tested. No measured case had a halogen, a precursor or a large ligand, or was on Mo or a silicide.", "A random 162 steps were searched again on PET-MAD alone, about three times as hard and from another seed. In rev-vdW-DF2 its top was over 0.1 eV lower (about 14% of a typical barrier) in 24, and that much higher in 11. Only 10 of the lower ones were converged saddles that lead to the products, and those were at most 0.5 eV lower.", "As a test of the program alone, VASP made r²SCAN+rVV10 single points on the same structures for 1099 steps of smaller fragments without spin. Its barriers differed from our DFT code's by a mean 0.004 eV (0.6% of their mean size), and by at most 0.03."], "outcome": "The top is a saddle that was converged on DFT's forces, with a negative curvature along its mode. DFT relaxations from its two sides gave the structures before and after it. Those could stop at 0.05 eV/Å, so either may be a shelf and no true minimum.", "top_above_the_reactants_eV": {"rev-vdW-DF2": 0.24, "r²SCAN+rVV10": 0.22, "optB88-vdW": 0.26, "RPBE": 0.23, "range": "0.04 eV, 17% of their mean size (0.04 eV without RPBE)"}, "reaction_energy_eV": {"rev-vdW-DF2": -0.89, "r²SCAN+rVV10": -0.97, "optB88-vdW": -0.91, "RPBE": -1.05, "range": "0.16 eV, 17% of their mean size (0.08 eV without RPBE)", "signs": "agree"}, "rates": {"about": "By transition-state theory, at kT/h over the highest in free energy of the top and the two sides, with no tunnelling, diffusion or count of equivalent paths. Where two fragments meet, a constant is per site, and is to be multiplied by both coverages. The adsorbate's atoms vibrate harmonically on a rigid slab, with imaginary modes and those under 50 cm⁻¹ raised to that, which understates the entropy of what is loosely bound.", "°C": [200, 300, 400], "forward": {"rev-vdW-DF2_zero_point_change_to_the_top_eV": -0.05, "rev-vdW-DF2_prefactor_over_the_top_at_300_°C_per_s": "6.2e+12", "log10_rate_constant_per_s": {"rev-vdW-DF2": [10.7, 11.1, 11.4], "r²SCAN+rVV10": [10.9, 11.3, 11.5], "optB88-vdW": [10.5, 10.9, 11.2], "RPBE": [10.8, 11.2, 11.5], "range": [0.4, 0.4, 0.3], "range_without_RPBE": [0.4, 0.4, 0.3]}}, "backward": {"rev-vdW-DF2_zero_point_change_to_the_top_eV": 0.0, "rev-vdW-DF2_prefactor_over_the_top_at_300_°C_per_s": "1.0e+12", "log10_rate_constant_per_s": {"rev-vdW-DF2": [0.0, 2.1, 3.6], "r²SCAN+rVV10": [-0.7, 1.5, 3.1], "optB88-vdW": [-0.5, 1.7, 3.2], "RPBE": [-1.7, 0.7, 2.4], "range": [1.7, 1.4, 1.2], "range_without_RPBE": [0.7, 0.6, 0.5]}}}, "in_rev-vdW-DF2": {"apart": {"CHC(O)CCHCO*": "C to 2 Ir (×3); C to 1 Ir", "CHCC(CH)O*": "C to 2 Ir (×3)", "CO*": "C to 1 Ir"}, "along_the_path": {"before": {"eV_against_the_top_on_the_structures_mesh": -0.22, "parting_C6–C8_Å": 1.51, "bonded": "C to 2 Ir (×3); C to 1 Ir"}, "top": {"eV_against_the_top_on_the_structures_mesh": 0.0, "parting_C6–C8_Å": 1.81, "bonded": "C to 2 Ir (×4)"}, "after": {"eV_against_the_top_on_the_structures_mesh": -0.49, "parting_C6–C8_Å": 2.58, "bonded": "C to 2 Ir (×4)"}}, "at_the_top": {"bonds_to_the_slab_Å": {"C1–Ir(s)": [2.08, 2.11], "C5–Ir(s)": [2.02, 2.08], "C6–Ir(s)": [2.18, 2.25], "C8–Ir(s)": [2.04, 2.23]}, "own_bonds_Å": {"C1–H2": 1.1, "C1–C3": 1.51, "C3–O4": 1.22, "C3–C5": 1.52, "C5–C6": 1.45, "C6–H7": 1.1, "C6–C8": 1.81, "C8–O9": 1.19}, "bader_charge_e": -0.82, "bader_charges_e": {"C1": -0.28, "H2": 0.08, "C3": 1.0, "O4": -1.04, "C5": -0.25, "C6": -0.21, "H7": 0.11, "C8": 0.81, "O9": -1.03}, "work_function_eV": {"clean": 5.81, "with_it": 6.24}, "d_band_centre_of_the_bonded_atoms_when_clean_eV": -2.02, "largest_move_of_a_slab_atom_Å": 0.14, "wavenumbers_cm-1": "373i 65 99 157 199 280 331 336 349 385 407 470 542 613 682 691 817 833 948 1012 1104 1138 1158 1646 1703 2988 3044", "structure_Å": "C1 0.00 0.00 1.65; H2 -0.01 -0.83 2.37; C3 -0.03 1.32 2.38; O4 -0.09 1.40 3.59; C5 -0.01 2.55 1.49; C6 -0.87 3.70 1.72; H7 -1.50 3.74 2.61; C8 0.19 5.17 1.72; O9 0.26 5.69 2.79; Ir(s) -1.36 -0.26 0.07; Ir(s) 1.34 -0.25 0.08; Ir(s) -1.50 2.45 0.05; Ir(s) 1.41 2.50 0.05; Ir(s) -1.39 5.22 0.14; Ir(s) 1.37 5.21 0.05"}}, "run_times": ["a search for a fragment's poses with the learned potential PET-MAD (89 atoms): 1,129 s on 16 vCPUs (Intel Xeon).", "a search for a step's saddles with the learned potential PET-MAD (89 atoms): 1,724 s on 16 vCPUs (Intel Xeon).", "rev-vdW-DF2 search for a saddle and its ends in our DFT code, with the learned potential PET-MAD choosing the steps (89 atoms): 1,577 s on 16 vCPUs (Intel Xeon).", "rev-vdW-DF2 relaxation of a slab in our DFT code (80 atoms): 58 s on 16 vCPUs (Intel Xeon).", "rev-vdW-DF2 single point on a slab in our DFT code, with a search for lower electronic states, 3 runs (80 to 89 atoms): 29 to 1,728 s each on 16 vCPUs (AMD EPYC, Intel Xeon).", "r²SCAN+rVV10 single point on a slab in our DFT code, with a search for lower electronic states, 2 runs (80 to 89 atoms): 193 to 252 s each on 16 vCPUs (AMD EPYC).", "optB88-vdW single point on a slab in our DFT code, with a search for lower electronic states, 2 runs (80 to 89 atoms): 49 to 87 s each on 16 vCPUs (AMD EPYC).", "RPBE single point on a slab in our DFT code, with a search for lower electronic states, 2 runs (80 to 89 atoms): 56 to 67 s each on 16 vCPUs (AMD EPYC).", "searches for saddles and their ends with a learned potential, and not DFT (89 atoms): 19 s on one shared H100.", "rev-vdW-DF2 force constants of an adsorbate by finite differences in our DFT code, 2 runs (89 atoms): 490 to 525 s each on 16 vCPUs (AMD EPYC)."]}